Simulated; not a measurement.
{"series": "Selective deposition: a layer of nPrCOOH [butanoic acid] on each surface", "what_changes": "the surface", "about": "These values are gathered from the members' own records, and the series may have further members that aren't given here. A pair of members is compared in the methods that have both. The methods disagree on it if two put it in opposite orders, each by more than any stated margin, and it's otherwise too close to tell if one is within that margin. Signs are counted likewise. A percentage is null where the mean size is within the margin. Agreement between methods doesn't show that they're right.", "quantities": [{"quantity": "the energy of adding the first molecule, in eV", "methods_and_checks": [{"for": ["amorphous Al₂O₃ with 7.2 OH per nm²", "amorphous HfO₂ with 6.7 OH per nm²", "amorphous SiO₂ with 4.1 OH per nm²", "amorphous Si₃N₄ with 4.3 NH₂ and 4.3 NH per nm²", "methylated amorphous SiO₂ (a model of SiOCH), with 2.8 Si–CH₃ and 1.4 OH per nm²"], "about": "Plane-wave PAW DFT on slabs in the DFT code, with no zero-point terms. Learned potentials proposed the packings, r²SCAN+rVV10 relaxed them, and any other method is a single point on those. Each energy is that of its own equation, and the full layer is by our own criterion. A lower packing may exist. This method's transition states missed our check against measurements: r²SCAN+rVV10 put 18 of 19, mostly of small molecules on silicon and metals, lower against the gas than experiments do, and was off by 0.38 eV on average (76% of their mean size, or 3.7 decades in a rate at 250 °C), and rev-vdW-DF2 by 0.30 eV (59%). A second check judged r²SCAN+rVV10's mean errors by pass marks that we fixed beforehand. Its measurements are mostly of small molecules, and its desorptions mostly of weakly bound ones, near 200 K. The 55 free-energy barriers to desorption from metals were 22% off, mostly too high, which passes, but is no better than guessing one value for all (rev-vdW-DF2 was 30% off, mostly too low, and misses). Without Au and Ag r²SCAN+rVV10's error is 32%, which would miss. The 31 on bare oxides and graphite were 18% off, which passes (rev-vdW-DF2 was 29% off, and misses). The 20 prefactors of desorption were 1.5 decades off, mostly too high, which only just passes, but is no better than guessing one value for all. The 16 free-energy barriers to a first reaction on metals were 26% off, mostly too low, which misses (rev-vdW-DF2 was 26% off, mostly too low, and misses). The 14 free-energy barriers to a layer's decomposition on metals were 51% off, mostly too high, which misses, and is no better than guessing one value for all (rev-vdW-DF2 was 50% off, and misses). The worst was four times too high, in a perfect layer that left its fragments no free site, and 3 more layers gave no value. The 10 chances that a precursor reacts at a collision were 4.2 decades off, too high in 8, which misses, and is no better than guessing one value for all (rev-vdW-DF2 was 4.0 decades off, too high in 8, and misses). About half of those references are our estimates from the dose that saturates a face, whereas the calculation is for its best site. The 12 chances that H₂ or CH₄ reacts at a collision with a metal were 1.6 decades off, too high in 12, which passes (rev-vdW-DF2 was 1.0 decades off, too high in 10, and passes). The 43 full layers' densities were 27% off, which misses. On metals the outcome was right for 42 of 43 molecules that react on heating, and 18 of 27 that leave whole, which misses. Another 5 of its slowest cases hadn't ended. No rate was checked for a precursor of Mo, Ru or Hf, on a native oxide, or for any precursor on a layer. These are calculated steps on ideal slabs, and no forecast of whether or where a film grows, even where the methods agree. A rule that we built on such steps called 22 of 50 published cases of selective deposition rightly (44%), where always saying “no selectivity” gets 25."}, {"for": ["bare Cu(111)", "bare Mo(110)", "bare Ru(0001)", "bare TiN(100)", "bare W(110)"], "about": "Plane-wave PAW DFT on slabs in the DFT code, with no zero-point terms. Learned potentials proposed the packings, r²SCAN+rVV10 relaxed them, and any other method is a single point on those. Each energy is that of its own equation, and the full layer is by our own criterion. A lower packing may exist. This method's transition states missed our check against measurements: r²SCAN+rVV10 put 18 of 19, mostly of small molecules on silicon and metals, lower against the gas than experiments do, and was off by 0.38 eV on average (76% of their mean size, or 3.7 decades in a rate at 250 °C), and rev-vdW-DF2 by 0.30 eV (59%). A second check judged r²SCAN+rVV10's mean errors by pass marks that we fixed beforehand. Its measurements are mostly of small molecules, and its desorptions mostly of weakly bound ones, near 200 K. The 55 free-energy barriers to desorption from metals were 22% off, mostly too high, which passes, but is no better than guessing one value for all (rev-vdW-DF2 was 30% off, mostly too low, and misses). Without Au and Ag r²SCAN+rVV10's error is 32%, which would miss. The 31 on bare oxides and graphite were 18% off, which passes (rev-vdW-DF2 was 29% off, and misses). The 20 prefactors of desorption were 1.5 decades off, mostly too high, which only just passes, but is no better than guessing one value for all. The 16 free-energy barriers to a first reaction on metals were 26% off, mostly too low, which misses (rev-vdW-DF2 was 26% off, mostly too low, and misses). The 14 free-energy barriers to a layer's decomposition on metals were 51% off, mostly too high, which misses, and is no better than guessing one value for all (rev-vdW-DF2 was 50% off, and misses). The worst was four times too high, in a perfect layer that left its fragments no free site, and 3 more layers gave no value. The 10 chances that a precursor reacts at a collision were 4.2 decades off, too high in 8, which misses, and is no better than guessing one value for all (rev-vdW-DF2 was 4.0 decades off, too high in 8, and misses). About half of those references are our estimates from the dose that saturates a face, whereas the calculation is for its best site. The 12 chances that H₂ or CH₄ reacts at a collision with a metal were 1.6 decades off, too high in 12, which passes (rev-vdW-DF2 was 1.0 decades off, too high in 10, and passes). The 43 full layers' densities were 27% off, which misses. On metals the outcome was right for 42 of 43 molecules that react on heating, and 18 of 27 that leave whole, which misses. Another 5 of its slowest cases hadn't ended. No rate was checked for a precursor of Mo, Ru or Hf, on a native oxide, or for any precursor on a layer. The agreement is also counted without RPBE, for lack of a dispersion term. These are calculated steps on ideal slabs, and no forecast of whether or where a film grows, even where the methods agree. A rule that we built on such steps called 22 of 50 published cases of selective deposition rightly (44%), where always saying “no selectivity” gets 25."}], "members": [{"member": "amorphous Al₂O₃ with 7.2 OH per nm²", "note": "nPrCOOH + OH* → C₄H₇O₂* + H₂O, up to 4.5 per nm².", "r²SCAN+rVV10": -0.92, "rev-vdW-DF2": -0.78, "optB88-vdW": -0.93, "HSE06-D3(BJ)": -0.92, "ωB97M-V": -1.03}, {"member": "amorphous HfO₂ with 6.7 OH per nm²", "note": "nPrCOOH + OH* → C₄H₇O₂* + H₂O, up to 5.0 per nm².", "r²SCAN+rVV10": -0.85, "rev-vdW-DF2": -0.7, "optB88-vdW": -0.86, "HSE06-D3(BJ)": -0.89, "ωB97M-V": -0.9}, {"member": "amorphous SiO₂ with 4.1 OH per nm²", "note": "nPrCOOH + OH* → C₄H₇O₂* + H₂O, up to 3.4 per nm².", "r²SCAN+rVV10": -0.29, "rev-vdW-DF2": -0.31, "optB88-vdW": -0.46, "HSE06-D3(BJ)": -0.38, "ωB97M-V": -0.34}, {"member": "amorphous Si₃N₄ with 4.3 NH₂ and 4.3 NH per nm²", "note": "nPrCOOH + NH₂* → C₄H₇O₂* + NH₃, up to 4.3 per nm².", "r²SCAN+rVV10": -0.9, "rev-vdW-DF2": -0.82, "optB88-vdW": -0.98, "HSE06-D3(BJ)": -0.88, "ωB97M-V": -0.96}, {"member": "bare Cu(111)", "note": "nPrCOOH → C₄H₇O₂* + ½ H₂ (scission of its O–H bond), up to 6.1 per nm².", "r²SCAN+rVV10": -0.94, "rev-vdW-DF2": -0.63, "optB88-vdW": -0.78, "RPBE": 0.32}, {"member": "bare Mo(110)", "note": "nPrCOOH → C₄H₇O* + O* + ½ H₂ (scission of its O–H bond, in whose relaxed product other bonds changed too (C–O parted)), up to 3.9 per nm². Its own record lists a doubt.", "r²SCAN+rVV10": -4.09, "rev-vdW-DF2": -3.81, "optB88-vdW": -3.86, "RPBE": -2.44}, {"member": "bare Ru(0001)", "note": "nPrCOOH → C₄H₇O₂* + ½ H₂ (scission of its O–H bond), up to 6.3 per nm².", "r²SCAN+rVV10": -1.7, "rev-vdW-DF2": -1.46, "optB88-vdW": -1.58, "RPBE": -0.41}, {"member": "bare TiN(100)", "note": "nPrCOOH → C₄H₇O₂* + ½ H₂ (scission of its O–H bond at the face's N), up to 5.6 per nm². Its own record lists a doubt.", "r²SCAN+rVV10": -2.63, "rev-vdW-DF2": -2.3, "optB88-vdW": -2.51, "RPBE": -1.38}, {"member": "bare W(110)", "note": "nPrCOOH → C₄H₇O* + O* + ½ H₂ (scission of its O–H bond, in whose relaxed product other bonds changed too (C–O parted)), up to 4.0 per nm². Its own record lists a doubt.", "r²SCAN+rVV10": -4.24, "rev-vdW-DF2": -3.8, "optB88-vdW": -3.81, "RPBE": -2.34}, {"member": "methylated amorphous SiO₂ (a model of SiOCH), with 2.8 Si–CH₃ and 1.4 OH per nm²", "note": "nPrCOOH + OH* → C₄H₇O₂* + H₂O, up to 0.7 per nm². Its own record lists a doubt.", "r²SCAN+rVV10": -0.14, "rev-vdW-DF2": -0.1, "optB88-vdW": -0.27, "HSE06-D3(BJ)": -0.17, "ωB97M-V": -0.21}], "agreement": {"margin": 0.03, "all methods but RPBE": {"on_each_member's_sign": {"agree": 10, "disagree": 0}, "on_each_pair's_order": {"agree": 38, "disagree": 4, "too_close_to_tell": 3}}, "all methods": {"on_each_member's_sign": {"agree": 9, "disagree": 1}, "on_each_pair's_order": {"agree": 38, "disagree": 4, "too_close_to_tell": 3}}, "rev-vdW-DF2 against r²SCAN+rVV10": {"on_each_member's_sign": {"agree": 10, "disagree": 0}, "on_each_pair's_order": {"agree": 40, "disagree": 2, "too_close_to_tell": 3}, "mean_difference": 0.199, "mean_absolute_difference_as_percent_of_the_mean_size": 12.2, "mean_absolute_difference_in_changes_between_members_as_percent_of_their_mean_size": 10.5}, "optB88-vdW against r²SCAN+rVV10": {"on_each_member's_sign": {"agree": 10, "disagree": 0}, "on_each_pair's_order": {"agree": 40, "disagree": 3, "too_close_to_tell": 2}, "mean_difference": 0.066, "mean_absolute_difference_as_percent_of_the_mean_size": 8.7, "mean_absolute_difference_in_changes_between_members_as_percent_of_their_mean_size": 12.9}, "HSE06-D3(BJ) against r²SCAN+rVV10": {"on_each_member's_sign": {"agree": 5, "disagree": 0}, "on_each_pair's_order": {"agree": 7, "disagree": 0, "too_close_to_tell": 3}, "mean_difference": -0.028, "mean_absolute_difference_as_percent_of_the_mean_size": 5.8, "mean_absolute_difference_in_changes_between_members_as_percent_of_their_mean_size": 12.0}, "ωB97M-V against r²SCAN+rVV10": {"on_each_member's_sign": {"agree": 5, "disagree": 0}, "on_each_pair's_order": {"agree": 9, "disagree": 0, "too_close_to_tell": 1}, "mean_difference": -0.068, "mean_absolute_difference_as_percent_of_the_mean_size": 11.0, "mean_absolute_difference_in_changes_between_members_as_percent_of_their_mean_size": 6.5}, "RPBE against r²SCAN+rVV10": {"on_each_member's_sign": {"agree": 4, "disagree": 1}, "on_each_pair's_order": {"agree": 9, "disagree": 1}, "mean_difference": 1.47, "mean_absolute_difference_as_percent_of_the_mean_size": 54.0, "mean_absolute_difference_in_changes_between_members_as_percent_of_their_mean_size": 18.8}}}, {"quantity": "the mean energy of adding a molecule, up to the full layer, in eV", "methods_and_checks": [{"for": ["amorphous Al₂O₃ with 7.2 OH per nm²", "amorphous HfO₂ with 6.7 OH per nm²", "amorphous SiO₂ with 4.1 OH per nm²", "amorphous Si₃N₄ with 4.3 NH₂ and 4.3 NH per nm²", "methylated amorphous SiO₂ (a model of SiOCH), with 2.8 Si–CH₃ and 1.4 OH per nm²"], "about": "Plane-wave PAW DFT on slabs in the DFT code, with no zero-point terms. Learned potentials proposed the packings, r²SCAN+rVV10 relaxed them, and any other method is a single point on those. Each energy is that of its own equation, and the full layer is by our own criterion. A lower packing may exist. This method's transition states missed our check against measurements: r²SCAN+rVV10 put 18 of 19, mostly of small molecules on silicon and metals, lower against the gas than experiments do, and was off by 0.38 eV on average (76% of their mean size, or 3.7 decades in a rate at 250 °C), and rev-vdW-DF2 by 0.30 eV (59%). A second check judged r²SCAN+rVV10's mean errors by pass marks that we fixed beforehand. Its measurements are mostly of small molecules, and its desorptions mostly of weakly bound ones, near 200 K. The 55 free-energy barriers to desorption from metals were 22% off, mostly too high, which passes, but is no better than guessing one value for all (rev-vdW-DF2 was 30% off, mostly too low, and misses). Without Au and Ag r²SCAN+rVV10's error is 32%, which would miss. The 31 on bare oxides and graphite were 18% off, which passes (rev-vdW-DF2 was 29% off, and misses). The 20 prefactors of desorption were 1.5 decades off, mostly too high, which only just passes, but is no better than guessing one value for all. The 16 free-energy barriers to a first reaction on metals were 26% off, mostly too low, which misses (rev-vdW-DF2 was 26% off, mostly too low, and misses). The 14 free-energy barriers to a layer's decomposition on metals were 51% off, mostly too high, which misses, and is no better than guessing one value for all (rev-vdW-DF2 was 50% off, and misses). The worst was four times too high, in a perfect layer that left its fragments no free site, and 3 more layers gave no value. The 10 chances that a precursor reacts at a collision were 4.2 decades off, too high in 8, which misses, and is no better than guessing one value for all (rev-vdW-DF2 was 4.0 decades off, too high in 8, and misses). About half of those references are our estimates from the dose that saturates a face, whereas the calculation is for its best site. The 12 chances that H₂ or CH₄ reacts at a collision with a metal were 1.6 decades off, too high in 12, which passes (rev-vdW-DF2 was 1.0 decades off, too high in 10, and passes). The 43 full layers' densities were 27% off, which misses. On metals the outcome was right for 42 of 43 molecules that react on heating, and 18 of 27 that leave whole, which misses. Another 5 of its slowest cases hadn't ended. No rate was checked for a precursor of Mo, Ru or Hf, on a native oxide, or for any precursor on a layer. These are calculated steps on ideal slabs, and no forecast of whether or where a film grows, even where the methods agree. A rule that we built on such steps called 22 of 50 published cases of selective deposition rightly (44%), where always saying “no selectivity” gets 25."}, {"for": ["bare Cu(111)", "bare Mo(110)", "bare Ru(0001)", "bare TiN(100)", "bare W(110)"], "about": "Plane-wave PAW DFT on slabs in the DFT code, with no zero-point terms. Learned potentials proposed the packings, r²SCAN+rVV10 relaxed them, and any other method is a single point on those. Each energy is that of its own equation, and the full layer is by our own criterion. A lower packing may exist. This method's transition states missed our check against measurements: r²SCAN+rVV10 put 18 of 19, mostly of small molecules on silicon and metals, lower against the gas than experiments do, and was off by 0.38 eV on average (76% of their mean size, or 3.7 decades in a rate at 250 °C), and rev-vdW-DF2 by 0.30 eV (59%). A second check judged r²SCAN+rVV10's mean errors by pass marks that we fixed beforehand. Its measurements are mostly of small molecules, and its desorptions mostly of weakly bound ones, near 200 K. The 55 free-energy barriers to desorption from metals were 22% off, mostly too high, which passes, but is no better than guessing one value for all (rev-vdW-DF2 was 30% off, mostly too low, and misses). Without Au and Ag r²SCAN+rVV10's error is 32%, which would miss. The 31 on bare oxides and graphite were 18% off, which passes (rev-vdW-DF2 was 29% off, and misses). The 20 prefactors of desorption were 1.5 decades off, mostly too high, which only just passes, but is no better than guessing one value for all. The 16 free-energy barriers to a first reaction on metals were 26% off, mostly too low, which misses (rev-vdW-DF2 was 26% off, mostly too low, and misses). The 14 free-energy barriers to a layer's decomposition on metals were 51% off, mostly too high, which misses, and is no better than guessing one value for all (rev-vdW-DF2 was 50% off, and misses). The worst was four times too high, in a perfect layer that left its fragments no free site, and 3 more layers gave no value. The 10 chances that a precursor reacts at a collision were 4.2 decades off, too high in 8, which misses, and is no better than guessing one value for all (rev-vdW-DF2 was 4.0 decades off, too high in 8, and misses). About half of those references are our estimates from the dose that saturates a face, whereas the calculation is for its best site. The 12 chances that H₂ or CH₄ reacts at a collision with a metal were 1.6 decades off, too high in 12, which passes (rev-vdW-DF2 was 1.0 decades off, too high in 10, and passes). The 43 full layers' densities were 27% off, which misses. On metals the outcome was right for 42 of 43 molecules that react on heating, and 18 of 27 that leave whole, which misses. Another 5 of its slowest cases hadn't ended. No rate was checked for a precursor of Mo, Ru or Hf, on a native oxide, or for any precursor on a layer. The agreement is also counted without RPBE, for lack of a dispersion term. These are calculated steps on ideal slabs, and no forecast of whether or where a film grows, even where the methods agree. A rule that we built on such steps called 22 of 50 published cases of selective deposition rightly (44%), where always saying “no selectivity” gets 25."}], "members": [{"member": "amorphous Al₂O₃ with 7.2 OH per nm²", "note": "nPrCOOH + OH* → C₄H₇O₂* + H₂O, up to 4.5 per nm².", "r²SCAN+rVV10": -0.63, "rev-vdW-DF2": -0.57, "optB88-vdW": -0.74, "HSE06-D3(BJ)": -0.64, "ωB97M-V": -0.7}, {"member": "amorphous HfO₂ with 6.7 OH per nm²", "note": "nPrCOOH + OH* → C₄H₇O₂* + H₂O, up to 5.0 per nm².", "r²SCAN+rVV10": -0.67, "rev-vdW-DF2": -0.56, "optB88-vdW": -0.73, "HSE06-D3(BJ)": -0.69, "ωB97M-V": -0.73}, {"member": "amorphous SiO₂ with 4.1 OH per nm²", "note": "nPrCOOH + OH* → C₄H₇O₂* + H₂O, up to 3.4 per nm².", "r²SCAN+rVV10": -0.02, "rev-vdW-DF2": 0.01, "optB88-vdW": -0.15, "HSE06-D3(BJ)": -0.04, "ωB97M-V": -0.09}, {"member": "amorphous Si₃N₄ with 4.3 NH₂ and 4.3 NH per nm²", "note": "nPrCOOH + NH₂* → C₄H₇O₂* + NH₃, up to 4.3 per nm².", "r²SCAN+rVV10": -0.67, "rev-vdW-DF2": -0.6, "optB88-vdW": -0.78, "HSE06-D3(BJ)": -0.63, "ωB97M-V": -0.74}, {"member": "bare Cu(111)", "note": "nPrCOOH → C₄H₇O₂* + ½ H₂ (scission of its O–H bond), up to 6.1 per nm².", "r²SCAN+rVV10": -0.99, "rev-vdW-DF2": -0.64, "optB88-vdW": -0.87, "RPBE": 0.77}, {"member": "bare Mo(110)", "note": "nPrCOOH → C₄H₇O* + O* + ½ H₂ (scission of its O–H bond, in whose relaxed product other bonds changed too (C–O parted)), up to 3.9 per nm². Its own record lists a doubt.", "r²SCAN+rVV10": -3.62, "rev-vdW-DF2": -3.33, "optB88-vdW": -3.41, "RPBE": -1.7}, {"member": "bare Ru(0001)", "note": "nPrCOOH → C₄H₇O₂* + ½ H₂ (scission of its O–H bond), up to 6.3 per nm².", "r²SCAN+rVV10": -1.76, "rev-vdW-DF2": -1.45, "optB88-vdW": -1.65, "RPBE": 0.2}, {"member": "bare TiN(100)", "note": "nPrCOOH → C₄H₇O₂* + ½ H₂ (scission of its O–H bond at the face's N), up to 5.6 per nm². Its own record lists a doubt.", "r²SCAN+rVV10": -2.63, "rev-vdW-DF2": -2.31, "optB88-vdW": -2.6, "RPBE": -1.01}, {"member": "bare W(110)", "note": "nPrCOOH → C₄H₇O* + O* + ½ H₂ (scission of its O–H bond, in whose relaxed product other bonds changed too (C–O parted)), up to 4.0 per nm². Its own record lists a doubt.", "r²SCAN+rVV10": -3.74, "rev-vdW-DF2": -3.4, "optB88-vdW": -3.49, "RPBE": -1.77}, {"member": "methylated amorphous SiO₂ (a model of SiOCH), with 2.8 Si–CH₃ and 1.4 OH per nm²", "note": "nPrCOOH + OH* → C₄H₇O₂* + H₂O, up to 0.7 per nm². Its own record lists a doubt.", "r²SCAN+rVV10": -0.14, "rev-vdW-DF2": -0.1, "optB88-vdW": -0.27, "HSE06-D3(BJ)": -0.17, "ωB97M-V": -0.21}], "agreement": {"margin": 0.03, "all methods but RPBE": {"on_each_member's_sign": {"agree": 9, "disagree": 0, "too_close_to_tell": 1}, "on_each_pair's_order": {"agree": 42, "disagree": 1, "too_close_to_tell": 2}}, "all methods": {"on_each_member's_sign": {"agree": 7, "disagree": 2, "too_close_to_tell": 1}, "on_each_pair's_order": {"agree": 42, "disagree": 1, "too_close_to_tell": 2}}, "rev-vdW-DF2 against r²SCAN+rVV10": {"on_each_member's_sign": {"agree": 9, "disagree": 0, "too_close_to_tell": 1}, "on_each_pair's_order": {"agree": 42, "disagree": 0, "too_close_to_tell": 3}, "mean_difference": 0.192, "mean_absolute_difference_as_percent_of_the_mean_size": 12.9, "mean_absolute_difference_in_changes_between_members_as_percent_of_their_mean_size": 10.1}, "optB88-vdW against r²SCAN+rVV10": {"on_each_member's_sign": {"agree": 9, "disagree": 0, "too_close_to_tell": 1}, "on_each_pair's_order": {"agree": 43, "disagree": 0, "too_close_to_tell": 2}, "mean_difference": 0.018, "mean_absolute_difference_as_percent_of_the_mean_size": 8.5, "mean_absolute_difference_in_changes_between_members_as_percent_of_their_mean_size": 10.8}, "HSE06-D3(BJ) against r²SCAN+rVV10": {"on_each_member's_sign": {"agree": 4, "disagree": 0, "too_close_to_tell": 1}, "on_each_pair's_order": {"agree": 8, "disagree": 0, "too_close_to_tell": 2}, "mean_difference": -0.008, "mean_absolute_difference_as_percent_of_the_mean_size": 5.6, "mean_absolute_difference_in_changes_between_members_as_percent_of_their_mean_size": 8.2}, "ωB97M-V against r²SCAN+rVV10": {"on_each_member's_sign": {"agree": 4, "disagree": 0, "too_close_to_tell": 1}, "on_each_pair's_order": {"agree": 8, "disagree": 0, "too_close_to_tell": 2}, "mean_difference": -0.068, "mean_absolute_difference_as_percent_of_the_mean_size": 16.0, "mean_absolute_difference_in_changes_between_members_as_percent_of_their_mean_size": 1.1}, "RPBE against r²SCAN+rVV10": {"on_each_member's_sign": {"agree": 3, "disagree": 2}, "on_each_pair's_order": {"agree": 10, "disagree": 0}, "mean_difference": 1.85, "mean_absolute_difference_as_percent_of_the_mean_size": 72.4, "mean_absolute_difference_in_changes_between_members_as_percent_of_their_mean_size": 12.2}}}]}